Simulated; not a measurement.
{"formula": "BAs", "space_group": "F-43m", "property": "a dopant's or impurity's charge states, levels and formation energy", "of": {"defect": "interstitial Ni"}, "series": ["Guests between the atoms in BAs (F-43m)", "Ni between the atoms in different crystals"], "results": {"r²SCAN": {"method": {"name": "r²SCAN supercell at one k-point, searched from several starting structures in PBEsol, corrected for its size, and set against HSE06's band edges, with the energies of the states that are stable or nearly so from a larger supercell of 128 atoms at four k-points", "program": "VASP 6.6.1 for the supercells and the alignment of the band edges, and our DFT code for the host's permittivities, gap in HSE06 and competing phases, with our own scripts for the search, the relaxations and the size correction", "known_error": "As it's run here, against 10 measured levels of interstitials (all in Si or Ge), this method was 0.08 eV off on average, or 7% of the gap (18% at worst), where guessing mid-gap is 27% off. Any that it didn't find in the gap (2) count as at its edge. That passed our mark. The tests of the method as it's run here weren't blind: the calculation, and our rules for which values count, were refined after results on those cases had been seen, though nothing was fitted to them. Formation energies were checked only for 8 interstitial 3d metals in Si, and were 0.43 eV (16%) from measured ones on average, and mostly too low.", "formation_energies": "They are VASP's, all shifted by under 0.01 eV, which is our DFT code's difference from it on single points at a charge of 0, each with its own elements. That is because VASP's PAW files here are lighter."}, "values": {"host_band_gap_in_HSE06_eV": 1.83, "stable_charges": [0], "further_charges_may_be_stable": true, "transition_levels": [], "formation_energy_with_fermi_level_at_valence_band_top_eV": {"+2": 4.04, "0": 3.49}, "formation_energy_with_fermi_level_in_mid_gap_eV": 3.49, "growth_for_these_energies": {"favours_the_defect": "most", "chemical_potentials_from_elements_at_0_K_eV": {"Ni": -0.82}, "in_equilibrium_with": ["the phases into which the crystal would decompose, in its place", "elemental As", "solid NiAs₂ from the Materials Project"]}}, "bader_charges": {"method": "Bader's partition of r²SCAN's density in our DFT code, on VASP's structures and spins, in units of e. They are usually much smaller than formal charges.", "by_the_cell's_charge": {"0": {"guest": 0.15, "nearest_neighbours": [{"element": "B", "count": 4, "mean_charge": 0.1, "in_the_perfect_crystal": 0.21}, {"element": "As", "count": 6, "mean_charge": -0.21, "in_the_perfect_crystal": -0.21}]}}}, "second_code": {"method": "Our DFT code repeated the stable states in r²SCAN as single points on VASP's structures and spins, with its own PAW files and its own energies of the elements. It then searched each for a lower electronic state, with the spin free and the atoms held. The structures, the band edges, any change in a larger supercell and any hydrogen-like estimate are taken from the first calculation, so those aren't checked.", "formation_energy_from_the_elements_in_mid_gap": {"VASP_eV": 2.67, "dft_eV": 2.67, "difference_as_percent": 0.1}, "search_by_charge": {"0": "It found no state more than 0.05 eV lower."}}}, "HSE06": {"method": {"name": "HSE06 supercell at one k-point, with the atoms relaxed from where r²SCAN left them after a search in PBEsol, and corrected for its size, with r²SCAN's changes of energy in a larger supercell of 128 atoms at four k-points", "program": "Our DFT code, after the semilocal runs in VASP 6.6.1, with our own scripts for the search, the relaxations and the size correction", "known_error": "As it's run here, against 9 measured levels of interstitials (all in Si or Ge), this method was 0.13 eV off on average, or 12% of the gap (28% at worst), where guessing mid-gap is 26% off. Any that it didn't find in the gap (2) count as at its edge. That missed our pass mark, since it lacked over a fifth of the levels. It gave no value for 1 more. The tests of the method as it's run here weren't blind: the calculation, and our rules for which values count, were refined after results on those cases had been seen, though nothing was fitted to them."}, "values": {"host_band_gap_eV": 1.83, "stable_charges": [1, 0], "further_charges_may_be_stable": true, "transition_levels": [{"charges": "+1/0", "above_valence_band_eV": 0.29, "below_conduction_band_eV": 1.54}]}}, "DD-RSH-CAM": {"method": {"name": "DD-RSH-CAM supercell at one k-point, with the atoms relaxed from where r²SCAN left them after a search in PBEsol, and corrected for its size, with r²SCAN's changes of energy in a larger supercell of 128 atoms at four k-points", "program": "Our DFT code, after the semilocal runs in VASP 6.6.1, with our own scripts for the search, the relaxations and the size correction", "known_error": "As it's run here, against 9 measured levels of interstitials (all in Si or Ge), this method was 0.23 eV off on average, or 20% of the gap (54% at worst), and mostly too high, where guessing mid-gap is 26% off. Any that it didn't find in the gap (2) count as at its edge. That missed our pass mark, since it lacked over a fifth of the levels. It gave no value for 1 more. The tests of the method as it's run here weren't blind: the calculation, and our rules for which values count, were refined after results on those cases had been seen, though nothing was fitted to them."}, "values": {"host_band_gap_eV": 1.79, "stable_charges": [1, 0], "further_charges_may_be_stable": true, "transition_levels": [{"charges": "+1/0", "above_valence_band_eV": 1.24, "below_conduction_band_eV": 0.55}]}}}, "formation_energy_from_the_elements_in_mid_gap": {"about": "The guest comes from its element at 0 K, and any atom that it replaces returns to its own, so no compound limits their chemical potentials. The Fermi level is in the middle of HSE06's gap, and each method has its own lowest charge there. The elements have r²SCAN's structures and magnetic orders in each method, but for weak moments and moves worth under 0.05 eV, and any change that r²SCAN found in a larger supercell is added in each. Unless it's noted otherwise, the r²SCAN and rev-vdW-DF2 values are VASP's, shifted by our DFT code's difference from it on single points in r²SCAN. The HSE06 value comes from the same code and supercells as its levels, with no dispersion forces. The rev-vdW-DF2 value comes from single points in VASP on r²SCAN's structures and spins, at each charge within 0.5 eV of the lowest in r²SCAN. HSE06's and rev-vdW-DF2's formation energies haven't been checked against measurements. HSE06's value rests on elemental Ni, and a hybrid is poorly suited to a magnetic metal.", "r²SCAN": {"program": "VASP, shifted towards our DFT code", "charge": 0, "energy_eV": 2.67}, "HSE06": {"program": "our DFT code", "charge": 0, "energy_eV": 2.4, "by_charge_with_fermi_level_at_valence_band_top_eV": {"+1": 2.12, "0": 2.4}}, "rev-vdW-DF2": {"program": "VASP, shifted towards our DFT code", "charge": 0, "energy_eV": 2.58}, "agreement": {"on_the_sign": "they agree", "spread_eV": 0.27, "spread_as_percent_of_the_mean_size": 11}}, "explaining_quantities": {"about": "These are for the first supercell, and the charges that came out stable, except those whose energy is only an estimate. Each functional relaxes from the last one's structure, and stops once it's predicted to gain under 8 meV more (16 in r²SCAN, after its first step), so distances may be a few hundredths of an Å off its own minimum, or still the last one's. One k-point can split bonds that should be equal, by as much as 6% for a soft centre in a narrow gap, and so a splitting of that size doesn't show a real distortion. A guest's move off its site may be false too. Orbitals are Kohn–Sham ones at the supercell's one k-point, which misses the band edges, and count from that functional's own valence-band top with no correction for the cell's charge, so they aren't transition levels. The nearest atoms needn't all be bonded.", "host_band_edges_on_r²SCAN's_structure_with_the_mean_potentials_aligned": {"r²SCAN": {"valence_band_top_eV": 0.0, "conduction_band_bottom_eV": 1.37}, "HSE06": {"valence_band_top_eV": -0.3, "conduction_band_bottom_eV": 1.52}}, "host_static_permittivity_in_r²SCAN_principal_values": [9.4, 9.4, 9.4], "r²SCAN": {"moments_and_shares": "within VASP's atomic spheres", "by_charge": {"0": {"no_atom_moved_in_this_functional": true, "nearest_atoms_Å": {"B": [2.08, 2.09, 2.14, 2.15], "As": [2.4, 2.44, 2.45, 2.45, 2.47, 2.51]}, "largest_move_of_a_host_atom_Å": 0.07, "the_cell's_moment_μB": 0, "highest_filled_orbital": {"eV": 0.06, "percent_on_the_guest": 47}, "lowest_empty_orbital": {"eV": 1.93, "percent_on_the_guest": 8}}}}, "HSE06": {"moments_and_shares": "Hirshfeld's and Voronoi's, in our DFT code", "by_charge": {"+1": {"nearest_atoms_Å": {"B": [2.1, 2.11, 2.15, 2.15], "As": [2.46, 2.46, 2.46, 2.47, 2.48, 2.52]}, "largest_move_of_a_host_atom_Å": 0.1, "the_cell's_moment_μB": 1, "moment_on_the_guest_μB": 0.78, "highest_filled_orbital": {"eV": -0.4, "percent_on_the_guest": 3}, "lowest_empty_orbital": {"eV": 1.41, "percent_on_the_guest": 58}}, "0": {"no_atom_moved_in_this_functional": true, "nearest_atoms_Å": {"B": [2.08, 2.09, 2.14, 2.15], "As": [2.4, 2.44, 2.45, 2.45, 2.47, 2.51]}, "largest_move_of_a_host_atom_Å": 0.07, "the_cell's_moment_μB": 0, "highest_filled_orbital": {"eV": -0.14, "percent_on_the_guest": 20}, "lowest_empty_orbital": {"eV": 2.42, "percent_on_the_guest": 2}}}}, "DD-RSH-CAM": {"moments_and_shares": "Hirshfeld's and Voronoi's, in our DFT code", "by_charge": {"+1": {"nearest_atoms_Å": {"B": [2.12, 2.12, 2.15, 2.15], "As": [2.45, 2.47, 2.47, 2.48, 2.48, 2.51]}, "largest_move_of_a_host_atom_Å": 0.09, "the_cell's_moment_μB": 1, "moment_on_the_guest_μB": 0.93, "highest_filled_orbital": {"eV": -0.43, "percent_on_the_guest": 1}, "lowest_empty_orbital": {"eV": 2.26, "percent_on_the_guest": 4}}, "0": {"no_atom_moved_in_this_functional": true, "nearest_atoms_Å": {"B": [2.08, 2.09, 2.14, 2.15], "As": [2.4, 2.44, 2.45, 2.45, 2.47, 2.51]}, "largest_move_of_a_host_atom_Å": 0.07, "the_cell's_moment_μB": 0, "highest_filled_orbital": {"eV": -0.22, "percent_on_the_guest": 10}, "lowest_empty_orbital": {"eV": 2.38, "percent_on_the_guest": 2}}}}}, "structure": {"host": {"relaxed_in": "r²SCAN", "relaxed_by": "our DFT code", "cell": {"a": 4.784}, "sites": [["B", "4a", 0, 0, 0], ["As", "4c", 0.25, 0.25, 0.25]], "starting_structure": "a measured one from the Crystallography Open Database"}, "defect_in_r²SCAN": {"supercell_vectors_Å": [[-7.177, 0.0, 7.177], [0.0, 7.177, 7.177], [-7.177, 7.177, 0.0]], "the_16_nearest_atoms_from_the_guest_by_charge_Å": {"0": [["B", 1.23, -1.22, -1.15], ["B", -1.22, 1.24, -1.15], ["B", -1.21, -1.2, 1.29], ["B", 1.21, 1.23, 1.29], ["As", 0.0, 0.01, -2.4], ["As", 0.01, -2.44, 0.05], ["As", -2.45, 0.02, 0.06], ["As", 2.45, 0.0, 0.05], ["As", -0.01, 2.47, 0.06], ["As", 0.0, 0.01, 2.51], ["B", -1.21, -1.19, -3.53], ["B", 1.21, 1.22, -3.53], ["B", -1.2, -3.59, -1.14], ["B", -3.6, -1.19, -1.14], ["B", 3.6, 1.22, -1.14], ["B", 1.2, 3.61, -1.14]]}}}, "notes": {"on all the methods": ["Charges from +4 to 0 were calculated, in a supercell of 54 atoms whose images lie 10.1 Å apart. There, at one mean-value k-point, away from Γ, VASP relaxed 42 defect structures with PBEsol, and then, with r²SCAN, the best at each charge that the defect held. A relaxation stops, often at its first step in the second functional, once it is predicted to gain under 4 meV more in the first or 8 meV in the second (16 after its first step), and that gain is counted. One that runs out of steps may have up to 50 meV left. The size correction (after Kumagai and Oba) uses a static permittivity of 9.4. Of the structures in PBEsol, 16 began from random places, at charges of +1 and 0. Where PBEsol left other forms near the best there, the lowest few were relaxed in r²SCAN too. That stage found no clearly lower state that is counted.", "Only its likeliest places and some random ones were calculated, so a lower one may have been missed.", "A guest that takes a host atom's site, and leaves that atom between the others, can count as this defect too, but the search often misses such forms. The values aren't compared with those of the two as separate defects, which may cost less.", "Only the nearest neighbours are listed, so longer bonds may be left out.", "Every value leaves out spin–orbit coupling, which in r²SCAN narrows the host's gap by 0.07 eV (5%).", "The host was relaxed with its symmetry kept. On a coarser k-mesh that both codes took, VASP's gap with the supercell's PAW files differs from our DFT code's in HSE06 by +0.004 eV (+0.2%), and in DD-RSH-CAM by +0.047 eV (+2.6%). The conduction-band bottom is set by our DFT code's gap, so depths below it from VASP's cells would change by as much against VASP's own.", "DD-RSH-CAM's share of exact exchange comes from the electronic permittivity in r²SCAN, and wasn't made self-consistent. Fitted to the screening in the random-phase approximation on r²SCAN's bands, its inverse range is 1.37 Å⁻¹.", "The search can still miss a lower structure. In 91 settled defects of a random sample, twelve further random starting structures at each charge that they held lowered the least energy at some Fermi level by over 0.1 eV in 11, in r²SCAN's first supercell. The median of those falls was 0.4 eV (17% of the gap), and the largest 1.9 eV. Counting unstable charges too, 27 of 424 states fell by over 0.1 eV. This record's values include no such further random structures.", "To scale any error here, 0.1 eV is 5.5% of this crystal's gap in HSE06. The tests and other runs of ours that the methods' notes cite mostly used earlier builds of the programs."], "on r²SCAN": ["Aligned by the mean electrostatic potential, HSE06's valence-band top lies 0.30 eV below r²SCAN's, and its conduction-band bottom 0.15 eV above r²SCAN's, whose gap is 1.37 eV with the supercell's settings. Unless it is said below, a deep level stays put while those edges move, so its depth changes by that edge's shift.", "With r²SCAN, VASP also relaxed the states that are stable or nearly so in a larger supercell, of 128 atoms whose images lie 13.5 Å apart, and corrected them likewise. That changed their energies by −0.02 eV at +1 and −0.03 eV at 0. In that cell they and the perfect crystal were last relaxed with four k-points in place of one, which by itself changed their energies by up to 0.01 eV, except that a state with a trapped or a widely spread carrier kept one, and takes that change from a state without it. The results include those changes, while the structures are the first cell's. Any other charge takes the change of the nearest one that was repeated. Counting from the valence-band top, the first cell alone gave no level in the gap.", "The defect is neutral at every Fermi level, with no level in the gap. No positive state was found to be stable in the gap (though the crossing (+1/0) lies only 0.11 eV inside the valence band).", "At a charge of 0, it has 4 B at 2.08 to 2.15 Å and 6 As at 2.40 to 2.51 Å.", "These energies put the crystal 23 meV per atom above its competing phases of other formulas, which is within the functional's error, so it is taken as level with them, which narrows the chemical potentials' range or fixes them. From its element at 0 K, whatever else that would form, it costs 0.82 eV less.", "Where Ni has a partly filled d or f shell, its levels are less sure, since r²SCAN misplaces such a shell. No run was made at a negative charge, since the search stops where PBEsol shows no level of the defect's own for more electrons, so such a state isn't ruled out. At a charge of +1 the defect misses being stable only because an empty level with a wide orbital is taken to move with the valence-band top. If that level is really the defect's own, the defect may turn positive in the gap after all.", "These numbers aren't settled, and are only for information. With the Fermi level at the valence-band top, the formation energy came out at 3.60 eV at a charge of +1.", "No formation energy is given at a charge of +4, where the spin that lay lowest in PBEsol had some of its charge in a band, so that the one that was kept may be an excited state.", "At a charge of +2, where it isn't stable, the last carriers may be the band's own, which only so small a cell holds near the defect.", "The chemical potentials rest on energies at 0 K in r²SCAN, by our DFT code, of the elements, the host and any competing phases, each relaxed within its symmetry and searched for lower magnetic states in small cells. Those phases were picked from lists of known and predicted crystals by earlier calculations and learned potentials' estimates, so one may have been missed. Unmeasured cells that seem to be only the host with a little of the guest weren't counted."], "on HSE06": ["Our DFT code then relaxed the perfect cell and five of the defect's structures in HSE06, on the same lattice. The perfect cell's atoms hardly moved. The valence-band top is the perfect cell's highest level, moved by HSE06's step from its k-point to the true top, and the gap of 1.8 eV is HSE06's by our DFT code.", "At each structure's end our DFT code searched for a lower electronic state, with the net spin free. The atoms were held in that search, so it can miss a state that is lower only once they have moved. At a charge of +4 it found a state 0.87 eV lower, with a net moment of 2.0 μB, which isn't counted, since a carrier is in a band or a wide orbital there, which gains too much by exchange with itself in so small a cell.", "With r²SCAN, VASP also relaxed the states that are stable or nearly so in a larger supercell, of 128 atoms whose images lie 13.5 Å apart, and corrected them likewise. That changed their energies by −0.02 eV at +1 and −0.03 eV at 0. In that cell they and the perfect crystal were last relaxed with four k-points in place of one, which by itself changed their energies by up to 0.01 eV, except that a state with a trapped or a widely spread carrier kept one, and takes that change from a state without it. HSE06 wasn't run in that cell, and its energies at those charges are given the same changes. Any other charge takes the change of the nearest one that was repeated.", "No negative state was found to be stable in the gap.", "Counting from the valence-band top, the study from r²SCAN's energies, in the same gap, has no level in the gap.", "At a charge of +1, with one unpaired electron and 78% of the atoms' spin on one Ni, it has 4 B at 2.10 to 2.15 Å and 6 As at 2.46 to 2.52 Å. At a charge of 0, it has 4 B at 2.08 to 2.15 Å and 6 As at 2.40 to 2.51 Å.", "The defect's own relaxation in HSE06 gained 0.01 eV at +4, 0.04 eV at +2, 0.05 eV at +1 and 0.00 eV at 0.", "By the forces that set off that motion, the phonons' mean energy is 52 meV, and so the Huang–Rhys factor is 1.9. That makes the band 0.17 eV wide at half its height in the cold, and 0.19 eV at 300 K. The two states' parabolas cross 5.3 eV up, which is the classical barrier to capture without light. Any error in HSE06's gap passes into these energies. Stiff modes rule the phonons' mean energy, so the Huang–Rhys factor is a lower bound. This isn't the light of a transition within Ni's own d or f shells, which wasn't calculated. This hybrid's light, as it's calculated here, wasn't checked against measurement. This capture's relaxation rests on one k-point in the first supercell, and has no usable check on more. ", "Where Ni has a partly filled d or f shell, its levels are less sure, since its starting structures and spins come from semilocal functionals, and a hybrid too can misplace such a shell. No run was made at a negative charge, since the search stops where PBEsol shows no level of the defect's own for more electrons, so such a state isn't ruled out."], "on DD-RSH-CAM": ["Our DFT code then relaxed the perfect cell and five of the defect's structures in DD-RSH-CAM, on the same lattice. The perfect cell's atoms hardly moved. The valence-band top is the perfect cell's highest level, moved by DD-RSH-CAM's step from its k-point to the true top, and the gap of 1.8 eV is DD-RSH-CAM's by our DFT code. DD-RSH-CAM's share of exact exchange falls from 100% at short range to 11% at long range, which is the inverse of the crystal's electronic permittivity, and is half way between at 0.3 Å.", "At each structure's end our DFT code searched for a lower electronic state, with the net spin free. The atoms were held in that search, so it can miss a state that is lower only once they have moved. At a charge of +2 it found a state 0.65 eV lower, with a net moment of 0.0 μB, which isn't counted, since a carrier is in a band or a wide orbital there, which gains too much by exchange with itself in so small a cell.", "With r²SCAN, VASP also relaxed the states that are stable or nearly so in a larger supercell, of 128 atoms whose images lie 13.5 Å apart, and corrected them likewise. That changed their energies by −0.02 eV at +1 and −0.03 eV at 0. In that cell they and the perfect crystal were last relaxed with four k-points in place of one, which by itself changed their energies by up to 0.01 eV, except that a state with a trapped or a widely spread carrier kept one, and takes that change from a state without it. DD-RSH-CAM wasn't run in that cell, and its energies at those charges are given the same changes. Any other charge takes the change of the nearest one that was repeated.", "No negative state was found to be stable in the gap.", "Counting from the valence-band top, the study from r²SCAN's energies, in HSE06's gap of 1.8 eV, has no level in the gap.", "At a charge of +1, with one unpaired electron and 90% of the atoms' spin on one Ni, it has 4 B at 2.12 to 2.15 Å and 6 As at 2.45 to 2.51 Å. At a charge of 0, it has 4 B at 2.08 to 2.15 Å and 6 As at 2.40 to 2.51 Å.", "In DD-RSH-CAM some of the charge is in a band at a charge of +4, so that state is left out.", "The defect's own relaxation in DD-RSH-CAM gained 0.02 eV at +2, 0.08 eV at +1 and 0.00 eV at 0.", "They relax too little within the cell for the phonons' energy to be told from noise, but by a classical estimate the band is 0.16 eV wide at half its height at 300 K. As it came, that energy is 52 meV, for a Huang–Rhys factor of 1.7, which is only for information. The two states' parabolas cross 3.7 eV up, which is the classical barrier to capture without light. Any error in DD-RSH-CAM's gap passes into these energies. This isn't the light of a transition within Ni's own d or f shells, which wasn't calculated. With so little relaxation the barrier can't be told from noise either. This hybrid's light, as it's calculated here, wasn't checked against measurement. This capture's relaxation rests on one k-point in the first supercell, and has no usable check on more. ", "Where Ni has a partly filled d or f shell, its levels are less sure, since its starting structures and spins come from semilocal functionals, and a hybrid too can misplace such a shell. No run was made at a negative charge, since the search stops where PBEsol shows no level of the defect's own for more electrons, so such a state isn't ruled out."]}, "run_times": ["HSE06 single point, with a search for lower states, in our DFT code, 2 runs (54 to 55 atoms): 106 to 128 s each on 8 vCPUs (AMD EPYC, Intel Xeon).", "HSE06 relaxation, with a search for lower states, in our DFT code, 6 runs (54 to 55 atoms): 50 to 1,327 s each on 8 vCPUs (AMD EPYC, Intel Xeon).", "HSE06 band edges of the host in our DFT code (2 atoms): 7 s on 16 vCPUs (AMD EPYC).", "DD-RSH-CAM single point, with a search for lower states, in our DFT code, 2 runs (54 to 55 atoms): 122 to 1,229 s each on 8 vCPUs (AMD EPYC, Intel Xeon).", "DD-RSH-CAM relaxation, with a search for lower states, in our DFT code, 6 runs (54 to 55 atoms): 62 to 1,708 s each on 8 vCPUs (AMD EPYC, Intel Xeon).", "DD-RSH-CAM band edges of the host in our DFT code (2 atoms): 8 s on 16 vCPUs (AMD EPYC).", "HSE06 single point of a reference in our DFT code (1 atoms): 94 s on 8 vCPUs (AMD EPYC).", "r²SCAN single point, with a search for lower states, in our DFT code, 2 runs (54 to 55 atoms): 51 to 104 s each on 8 vCPUs (Intel Xeon).", "r²SCAN single point of a reference in our DFT code (1 atoms): 4 s on 8 vCPUs (AMD EPYC)."]}